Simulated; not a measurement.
{"material": "amorphous Sr₀.₉Si₀.₁O₁.₁ on GaN", "family": "amorphous insulators on GaN and silicon carbide", "design": {"channel": "GaN", "host": "Sr", "guest": "Si", "share": 0.1, "nitrogen": 0}, "what": "one cell of amorphous Sr₀.₉Si₀.₁O₁.₁", "formula": "Sr44O54Si5", "method": "Quenched from the melt with the learned potential PET-MAD, which also gave the vibrations, and relaxed with its cell in r²SCAN (our DFT code). The gap with vibrations is from one snapshot, so its difference from the gap at rest is noisy. A gap is at Γ. It passes over one filled level for every 20 anions, and up to as many empty ones that are spread over fewer than ten atoms. Our DFT code is version 0.2.0, and VASP is version 6.6.1, in our patched build r10. PET-MAD gives forces in two ways, as the gradient of its energy and by a quicker direct prediction, which needn't agree with it. This cell was quenched with the gradient, and the glasses in the method's own check against measurements with the direct forces. The optical permittivity is from r²SCAN in VASP.", "check_against_measurements": {"summary": "Barriers for holes were compared with 18 photoemission values from three groups, mostly of simple oxides on GaN. A change of insulator within one group's values was 0.63 eV off, against 1.03 eV for predicting no change, but among the metal oxides alone it was hardly better than predicting no change. Barriers for electrons failed the same check (1.6 eV off, no better than no change), and oxynitrides, the interface's own dipole and the other properties are unchecked.", "properties": {"barrier for holes": {"bar": "missed, with an error in a change of 0.63 eV, where 0.5 was allowed and predicting no change gives 1.03", "least_change_taken_as_resolved": "0.65 eV"}}, "failed": {"barrier for electrons": "an error in a change of 1.63 eV, against a bar of 0.50 and 1.60 for predicting no change"}}, "known_limit": "Against 12 measured cases on GaN and SiC, ten of this method's conduction edges were within about 0.8 eV, as often high as low. MgO's was about 3 eV too low, and that of an oxide of Al and Ti 1.5 eV too high. So a change in the barrier for electrons between insulators was no better than predicting none.", "caveats": ["By our own rule, a cell is partly crystallised if its cations' strongest Bragg peak is over half a perfect crystal's. Glassy ones have 0.15 to 0.4 of it, and some lie between.", "The hybrid's gaps of these glasses can miss those of real films by about 2 eV either way. Silica's is 9.9 eV against a measured 8.9 (Afanas'ev and Stesmans, 2000), and MgO's barriers on GaN are 2.3 eV for holes and 0.1 for electrons, against a measured 1.2 and 2.8 (Supardan and colleagues, 2019)."], "quench_ps": 13.8, "partly_crystallised": false, "density_g_cm3": 4.283, "optical_permittivity_zz": 3.183, "gap_ev": {"r2scan": 3.055, "hse06": 4.008, "dielectric_dependent_pbe0": 5.286, "dielectric_dependent_pbe0_with_vibrations": 5.008}, "cations": {"Si": {"anions_around": 4.0, "median_bond_angstrom": 1.638}, "Sr": {"anions_around": 5.409, "median_bond_angstrom": 2.515}}, "largest_force_left_ev_angstrom": 0.05, "structure_from_learned_potential": {"lattice_angstrom": [[12.324, 0.0, 0.0], [0.0, 12.324, 0.0], [0.0, 0.0, 12.324]], "sites_fractional": [["O", 0.3652, 0.2174, 0.1022], ["Sr", 0.6757, 0.6196, 0.7021], ["Sr", 0.6283, 0.8271, 0.8988], ["Sr", 0.0614, 0.5951, 0.428], ["Sr", 0.2343, 0.3795, 0.0743], ["Sr", 0.7897, 0.0077, 0.0059], ["O", 0.6566, 0.1065, 0.5756], ["Sr", 0.8666, 0.6859, 0.965], ["O", 0.1049, 0.8053, 0.4198], ["Sr", 0.5908, 0.9013, 0.504], ["Sr", 0.9477, 0.2414, 0.3177], ["O", 0.1162, 0.6133, 0.2327], ["O", 0.9725, 0.3225, 0.777], ["O", 0.7119, 0.4016, 0.7328], ["Sr", 0.5317, 0.6096, 0.4362], ["Sr", 0.236, 0.1863, 0.2733], ["O", 0.375, 0.0873, 0.9302], ["O", 0.0475, 0.6902, 0.8619], ["Sr", 0.6574, 0.8001, 0.2373], ["O", 0.1759, 0.1654, 0.6392], ["Sr", 0.0216, 0.8892, 0.8895], ["Sr", 0.8173, 0.0081, 0.3048], ["O", 0.8242, 0.3548, 0.1993], ["Sr", 0.4944, 0.4054, 0.1593], ["O", 0.4187, 0.9501, 0.6056], ["O", 0.8588, 0.1813, 0.6211], ["Sr", 0.4293, 0.772, 0.7066], ["O", 0.684, 0.6381, 0.9009], ["O", 0.2942, 0.0186, 0.3675], ["O", 0.7801, 0.2797, 0.9994], ["Sr", 0.952, 0.7535, 0.2261], ["Sr", 0.869, 0.404, 0.6001], ["Sr", 0.0803, 0.4917, 0.8132], ["O", 0.5701, 0.5782, 0.2346], ["O", 0.7821, 0.1834, 0.4189], ["O", 0.0236, 0.0459, 0.3074], ["O", 0.0734, 0.4665, 0.0062], ["Sr", 0.4368, 0.9298, 0.2556], ["O", 0.8584, 0.605, 0.1408], ["Sr", 0.6008, 0.182, 0.3541], ["Sr", 0.5491, 0.369, 0.6223], ["O", 0.8488, 0.6971, 0.5966], ["O", 0.2808, 0.2983, 0.4493], ["O", 0.7291, 0.5433, 0.502], ["O", 0.1967, 0.2042, 0.9651], ["Sr", 0.4859, 0.6766, 0.0754], ["Si", 0.2937, 0.1358, 0.0242], ["O", 0.8336, 0.145, 0.1582], ["Sr", 0.3365, 0.1216, 0.5412], ["Sr", 0.2888, 0.2416, 0.7878], ["Sr", 0.3076, 0.6135, 0.259], ["O", 0.3427, 0.5437, 0.0683], ["Sr", 0.5423, 0.1951, 0.9901], ["Sr", 0.1612, 0.666, 0.0368], ["O", 0.0881, 0.5264, 0.6141], ["Sr", 0.0386, 0.9722, 0.4919], ["O", 0.8315, 0.9947, 0.5116], ["O", 0.8787, 0.6444, 0.3834], ["Sr", 0.0686, 0.7285, 0.6656], ["Sr", 0.4161, 0.5258, 0.8748], ["O", 0.3181, 0.7838, 0.1559], ["O", 0.6974, 0.7432, 0.4377], ["O", 0.8269, 0.8579, 0.8831], ["O", 0.4892, 0.3473, 0.4072], ["Sr", 0.9967, 0.2796, 0.9732], ["Sr", 0.5349, 0.0566, 0.7261], ["O", 0.5278, 0.3914, 0.9651], ["O", 0.6244, 0.8262, 0.6994], ["Si", 0.7925, 0.6616, 0.4818], ["O", 0.4469, 0.2215, 0.6816], ["Sr", 0.7016, 0.4505, 0.9276], ["Si", 0.7679, 0.2573, 0.1304], ["Sr", 0.7547, 0.5204, 0.2775], ["Si", 0.3616, 0.3851, 0.3902], ["Sr", 0.1733, 0.8899, 0.2459], ["Sr", 0.36, 0.892, 0.9975], ["O", 0.3461, 0.5099, 0.4344], ["O", 0.813, 0.8774, 0.1665], ["O", 0.4915, 0.5648, 0.6588], ["Sr", 0.2965, 0.8433, 0.4875], ["Sr", 0.0183, 0.1214, 0.7352], ["O", 0.3272, 0.387, 0.2622], ["O", 0.2693, 0.4341, 0.7912], ["Sr", 0.7782, 0.223, 0.7999], ["O", 0.6388, 0.2491, 0.1649], ["O", 0.0824, 0.2672, 0.1714], ["O", 0.5413, 0.8663, 0.085], ["O", 0.9891, 0.3926, 0.4297], ["Si", 0.7823, 0.1167, 0.5344], ["Sr", 0.8181, 0.8781, 0.6834], ["O", 0.4272, 0.7407, 0.8951], ["O", 0.4536, 0.781, 0.3893], ["O", 0.2461, 0.0397, 0.1035], ["Sr", 0.293, 0.5397, 0.6227], ["O", 0.6562, 0.0816, 0.8776], ["O", 0.6121, 0.9891, 0.3262], ["Sr", 0.9976, 0.4678, 0.1802], ["Sr", 0.1214, 0.3373, 0.559], ["Sr", 0.0391, 0.0658, 0.1099], ["O", 0.9588, 0.0849, 0.9263], ["O", 0.0665, 0.8475, 0.0819], ["O", 0.0139, 0.9231, 0.6888], ["O", 0.2586, 0.7229, 0.6332]]}, "structure_after_r2scan": {"lattice_angstrom": [[12.905, 0.064, 0.133], [0.064, 12.05, 0.175], [0.133, 0.175, 12.121]], "sites_fractional": [["O", 0.3604, 0.2154, 0.1102], ["Sr", 0.6743, 0.6096, 0.6932], ["Sr", 0.6384, 0.8182, 0.9043], ["Sr", 0.0411, 0.6067, 0.4333], ["Sr", 0.2283, 0.3782, 0.0671], ["Sr", 0.7952, 0.0094, 0.0097], ["O", 0.6604, 0.1677, 0.5996], ["Sr", 0.8735, 0.6575, 0.9307], ["O", 0.1282, 0.7988, 0.4483], ["Sr", 0.5959, 0.9008, 0.504], ["Sr", 0.9456, 0.2414, 0.3207], ["O", 0.1025, 0.6281, 0.2341], ["O", 0.9856, 0.3311, 0.7623], ["O", 0.7114, 0.3988, 0.7375], ["Sr", 0.5345, 0.6046, 0.4274], ["Sr", 0.2286, 0.1909, 0.2804], ["O", 0.373, 0.0848, 0.9376], ["O", 0.056, 0.6939, 0.8554], ["Sr", 0.6418, 0.8198, 0.2419], ["O", 0.1753, 0.1536, 0.635], ["Sr", 0.0135, 0.8899, 0.8861], ["Sr", 0.8221, 0.0052, 0.3208], ["O", 0.8327, 0.3563, 0.1962], ["Sr", 0.4802, 0.4, 0.1611], ["O", 0.4335, 0.9515, 0.6029], ["O", 0.8646, 0.1783, 0.6203], ["Sr", 0.4491, 0.7674, 0.7103], ["O", 0.6957, 0.6297, 0.8857], ["O", 0.2724, 0.0152, 0.3846], ["O", 0.7961, 0.2843, 0.9941], ["Sr", 0.9337, 0.756, 0.1984], ["Sr", 0.8596, 0.3984, 0.5918], ["Sr", 0.092, 0.4961, 0.8044], ["O", 0.5689, 0.5692, 0.2264], ["O", 0.7832, 0.1895, 0.421], ["O", 0.0165, 0.0402, 0.3147], ["O", 0.0749, 0.4735, 0.0046], ["Sr", 0.4248, 0.9444, 0.2576], ["O", 0.8626, 0.6014, 0.1163], ["Sr", 0.6135, 0.195, 0.3443], ["Sr", 0.5578, 0.3528, 0.6277], ["O", 0.8444, 0.67, 0.5843], ["O", 0.2768, 0.3056, 0.4616], ["O", 0.725, 0.5283, 0.481], ["O", 0.1972, 0.1953, 0.9743], ["Sr", 0.4695, 0.6815, 0.0955], ["Si", 0.2942, 0.1314, 0.0344], ["O", 0.8254, 0.1432, 0.1653], ["Sr", 0.3427, 0.1252, 0.5435], ["Sr", 0.2855, 0.2312, 0.7901], ["Sr", 0.2832, 0.6026, 0.2616], ["O", 0.3329, 0.5456, 0.0697], ["Sr", 0.5355, 0.1841, 0.9973], ["Sr", 0.1537, 0.6684, 0.032], ["O", 0.1151, 0.539, 0.6052], ["Sr", 0.0868, 0.9889, 0.4939], ["O", 0.7783, 0.9969, 0.5298], ["O", 0.8673, 0.6453, 0.3634], ["Sr", 0.1036, 0.741, 0.6584], ["Sr", 0.4106, 0.525, 0.8775], ["O", 0.3124, 0.7829, 0.1672], ["O", 0.6949, 0.7399, 0.438], ["O", 0.8321, 0.8501, 0.8848], ["O", 0.4744, 0.3271, 0.389], ["Sr", 0.9919, 0.2889, 0.9671], ["Sr", 0.5451, 0.0557, 0.7263], ["O", 0.5148, 0.3841, 0.9645], ["O", 0.6335, 0.8296, 0.7034], ["Si", 0.7859, 0.6495, 0.4679], ["O", 0.4415, 0.2159, 0.6887], ["Sr", 0.6845, 0.443, 0.935], ["Si", 0.7742, 0.2621, 0.1273], ["Sr", 0.7489, 0.5228, 0.2546], ["Si", 0.3571, 0.3823, 0.389], ["Sr", 0.1654, 0.8731, 0.2525], ["Sr", 0.361, 0.8883, 0.9974], ["O", 0.3617, 0.5107, 0.4289], ["O", 0.7992, 0.8861, 0.174], ["O", 0.497, 0.5603, 0.655], ["Sr", 0.3167, 0.8379, 0.491], ["Sr", 0.0156, 0.1246, 0.7317], ["O", 0.3114, 0.3884, 0.2636], ["O", 0.2689, 0.429, 0.7989], ["Sr", 0.7756, 0.2173, 0.7999], ["O", 0.6477, 0.2694, 0.1531], ["O", 0.0807, 0.2694, 0.1753], ["O", 0.5273, 0.875, 0.0913], ["O", 0.9881, 0.3955, 0.4342], ["Si", 0.7723, 0.1312, 0.5444], ["Sr", 0.8267, 0.8611, 0.6748], ["O", 0.444, 0.7374, 0.9019], ["O", 0.4694, 0.7884, 0.3845], ["O", 0.2512, 0.0332, 0.1192], ["Sr", 0.3062, 0.5339, 0.6208], ["O", 0.656, 0.0837, 0.8846], ["O", 0.5997, 0.0033, 0.325], ["Sr", 0.9974, 0.4707, 0.1842], ["Sr", 0.1159, 0.3425, 0.5652], ["Sr", 0.0504, 0.0677, 0.1084], ["O", 0.9603, 0.0895, 0.9277], ["O", 0.0652, 0.8567, 0.0802], ["O", 0.0115, 0.9259, 0.6791], ["O", 0.2839, 0.7232, 0.651]]}, "run_times": ["r²SCAN and HSE06 on the channel's crystal in our DFT code (4 atoms): 11 s on 16 vCPUs (Intel Xeon).", "melt and quench of the insulator on the channel with PET-MAD, 10 runs (284 atoms): 746 to 1,723 s each on 16 vCPUs (AMD EPYC, Intel Xeon).", "r²SCAN relaxation of the stack in our DFT code, 10 runs (374 atoms): 569 to 1,271 s each on 16 vCPUs (AMD EPYC, Intel Xeon).", "melt, quench and vibrations of the glass with PET-MAD, on its energy's gradient, 6 runs (103 atoms): 3,104 to 3,856 s each on 4 vCPUs (AMD EPYC).", "r²SCAN relaxation of the glass in our DFT code, 6 runs (103 atoms): 113 to 494 s each on 16 vCPUs (AMD EPYC).", "levels of the glass in our DFT code, once with HSE06 and twice with dielectric-dependent PBE0, 6 runs (103 atoms): 228 to 914 s each on 16 vCPUs (AMD EPYC, Intel Xeon)."]}